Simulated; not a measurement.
{"title": "Infrared bands before and after a step. SiH₃CH₃(g) → SiH₃* + CH₃*, at the two atoms of one dimer (bare Si and bare Ge) on otherwise H-covered Si(001)-2×1", "sort": "dissociative adsorption", "process": "epitaxy on Si from the vapour, or its doping, pretreatment or contamination", "equation": "SiH₃CH₃(g) → SiH₃* + CH₃*", "surface": "H-covered Si(001)-2×1: rows of dimers, eight to a cell. Each dangling bond bears H, except at the reacting site. The site is the two atoms of one dimer (Si and Ge), which are bare. What it costs to uncover a site isn't counted. In the equation, * marks a group on the surface.", "molecules": ["methylsilane"], "series": [{"series": "dissociative adsorption, as the reaction changes (crystal: Si; face: (001)-2×1; cover of the other sites: H; at the two atoms of one dimer (bare Si and bare Ge))", "what_changes": "the reaction", "here": "SiH₃CH₃(g) → SiH₃* + CH₃*"}, {"series": "dissociative adsorption, as the site's atoms change (reaction: SiH₃CH₃(g) → SiH₃* + CH₃*; crystal: Si; face: (001)-2×1; cover of the other sites: H; site: the two atoms of one dimer)", "what_changes": "the site's atoms", "here": "at the two atoms of one dimer (bare Si and bare Ge)"}, {"series": "dissociative adsorption, as the site changes (reaction: SiH₃CH₃(g) → SiH₃* + CH₃*; crystal: Si; face: (001)-2×1; cover of the other sites: H; site's atoms: Si and Ge)", "what_changes": "the site", "here": "at the two atoms of one dimer (bare Si and bare Ge)"}], "method": {"structures": "The slab has 7 atomic layers, and was built at the bulk's r²SCAN+rVV10 lattice constants. Its lowest two layers are held, as is the underside's ending of H. The top's reconstruction and cover were chosen, and weren't tested against others. A learned potential (or in a few steps a rule) proposed the step's product, and r²SCAN+rVV10 in our DFT code relaxed it and the surface before the step. Lower forms may exist. The periodic cell is 15.37 by 15.37 Å at 90°, with about 10 Å of vacuum along z. For this record each method relaxed all but the 64 held atoms again, in that same cell, by our quasi-Newton optimiser on VASP's forces, to 0.015 eV/Å unless a doubt says otherwise.", "dft": "Plane-wave PAW DFT in VASP 6.6.1, with a cutoff of 520 eV, the single k-point (0.25, 0.25), Gaussian smearing of 0.02 eV, a dipole correction, and no spin unless a note says so. A value is r²SCAN+rVV10's unless it names another method.", "vibrations": "Each method's force constants are from central differences of its forces, at ±0.03 Å, or ±0.015 Å for an H on C, N, O, F or another H. Only the atoms whose positions are listed move: the added and the reacting groups, some other groups whose bond to H the step stretches, shortens or turns, and some of the atoms that hold them. The others are held in place, and atoms that a translation of the slab relates share their constants.", "bands": "A band gathers nearby modes with one assignment, and gives their summed intensity and their mean wavenumber, weighted by the intensities of r²SCAN+rVV10's modes. Another method's modes, and those with every moving H replaced by D, are matched by overlap, and left out where that is poor. Modes under 300 cm⁻¹ aren't given, nor the slab's own, nor most that are dark because like groups move out of phase. A band's coupling is the kinetic energy that the held neighbours would have as free masses, as a share of its own. It's stated from 4%, where the band is less sure, and the band is left out from 8%, or from 30% for a ligand's own motion. Some that are given still lie among the slab's own phonons, and would mix with them.", "assignments": "Our code makes the assignments, by each bond's share of the potential energy and the bends' kinetic energies. Shares are rough for bends, and for bonds in a ring or a bridge, so a name with a share under half is unsure too. “On” lists a group's bonded neighbours, and a dash says nothing of a bond's order. Symmetric and antisymmetric compare a bridge's bonds to like atoms, and otherwise the like bonds of the atom that is named first. A force constant is the Cartesian one between the bond's two atoms, along the bond, and not a valence one.", "intensities": "An intensity is the usual double-harmonic one, per mole of cells, for only the named directions of the field. The normal one is from the slope of the whole cell's dipole, so it includes the slab's screening, and is that for a field in the vacuum. That slope is found from the forces in fields of ±0.1 V/Å. The in-plane one sums both directions, from PBEsol's Born charges by perturbation theory, with no dipole correction. These are rough on so few k-points, and what their sum misses zero by is taken off the slab's own heavy atoms. ", "anharmonicity": "“With anharmonicity” is an estimate for stretches of H, which takes each bond as a Morse oscillator whose exponent is from DFT's forces at ±0.06 Å, with one exponent for all of a carbon's H. It's rough for hydrogen-bonded groups."}, "known_errors": ["Against 31 measured bands of groups on semiconductors, r²SCAN+rVV10's wavenumbers (with anharmonicity for stretches of H, and otherwise harmonic) are a median 0.6% off, or 12 cm⁻¹, with 12 too high. 30 are within 6%, and the worst is 7% off. Of 23 differences of 20 cm⁻¹ or more between like bands, 23 have the right sign, and their median error is 30%. That passed our marks, which were a median of 2.5%, nine in ten within 6%, four signs in five, and differences to 50%.", "Intensities weren't checked on surfaces. In 21 measured bands of 8 small gases, r²SCAN+rVV10's are a median 18% off, and lie between 0.7 and 1.6 times the measured ones, which are themselves unsure by 10 to 20%.", "On 10 structures, letting one more shell of atoms move moved the bands above 1200 cm⁻¹ by a median of under 0.1% (at most 0.9%), and moved or split the lower ones by a median 0.7% (at most 7.4%). The former's intensities of over 10 km/mol changed by a median of under 1% (at most 87%).", "On 10 structures, a cutoff of 800 eV with finer grids (or on a metal a finer k-mesh and semicore shells) moved the bands above 1200 cm⁻¹ by a median 0.4% (at most 0.9%), and moved or split the lower ones by a median 0.2% (at most 2.1%). The former's intensities of over 10 km/mol changed by a median 3% (at most 25%).", "Wavenumbers are unscaled, and are for this one structure at rest, with its periodic images moving in phase. Overtones, Fermi resonances, line widths, temperature, other conformers and sites, and coupling to groups that are held are all left out."], "after_the_step": {"moving_atoms": "GeSi₂CH₆", "modes_given": "18 of 30", "bands": [{"assignment": "antisymmetric C–H stretch of CH₃ on Si", "at": "C160", "modes": 2, "harmonic_per_cm": {"r²SCAN+rVV10": 3101, "rev-vdW-DF2": 3005, "PBEsol": 3038}, "with_anharmonicity_per_cm": 2973, "harmonic_with_D_per_cm": 2295, "normal_intensity_km_per_mol": {"r²SCAN+rVV10": 0.1, "rev-vdW-DF2": 0.2, "PBEsol": 0.0}, "in_plane_intensity_km_per_mol": {"PBEsol": 0.9}, "bond_Å": {"r²SCAN+rVV10": 1.093, "rev-vdW-DF2": 1.103, "PBEsol": 1.103}, "force_constant_eV_per_Å2": 30.3}, {"assignment": "symmetric C–H stretch of CH₃ on Si", "at": "C160", "modes": 1, "harmonic_per_cm": {"r²SCAN+rVV10": 3012, "rev-vdW-DF2": 2925, "PBEsol": 2947}, "with_anharmonicity_per_cm": 2884, "harmonic_with_D_per_cm": 2160, "normal_intensity_km_per_mol": {"r²SCAN+rVV10": 2.1, "rev-vdW-DF2": 2.0, "PBEsol": 1.2}, "in_plane_intensity_km_per_mol": {"PBEsol": 0.1}, "bond_Å": {"r²SCAN+rVV10": 1.093, "rev-vdW-DF2": 1.103, "PBEsol": 1.103}, "force_constant_eV_per_Å2": 30.3}, {"assignment": "antisymmetric Si–H stretch of SiH₃ on Ge", "at": "Si159", "modes": 2, "harmonic_per_cm": {"r²SCAN+rVV10": 2214, "rev-vdW-DF2": 2144, "PBEsol": 2148}, "range_per_cm": [2210, 2217], "with_anharmonicity_per_cm": 2137, "harmonic_with_D_per_cm": 1599, "normal_intensity_km_per_mol": {"r²SCAN+rVV10": 1.1, "rev-vdW-DF2": 2.6, "PBEsol": 3.9}, "bond_Å": {"r²SCAN+rVV10": 1.485, "rev-vdW-DF2": 1.496, "PBEsol": 1.499}, "force_constant_eV_per_Å2": 16.6}, {"assignment": "symmetric Si–H stretch of SiH₃ on Ge", "at": "Si159", "modes": 1, "harmonic_per_cm": {"r²SCAN+rVV10": 2198, "rev-vdW-DF2": 2126, "PBEsol": 2129}, "with_anharmonicity_per_cm": 2121, "harmonic_with_D_per_cm": 1564, "bond_Å": {"r²SCAN+rVV10": 1.485, "rev-vdW-DF2": 1.497, "PBEsol": 1.499}, "force_constant_eV_per_Å2": 16.6}, {"assignment": "antisymmetric deformation of CH₃ on Si", "at": "C160", "modes": 2, "harmonic_per_cm": {"r²SCAN+rVV10": 1435, "rev-vdW-DF2": 1396, "PBEsol": 1371}, "harmonic_with_D_per_cm": 1037, "normal_intensity_km_per_mol": {"r²SCAN+rVV10": 0.9, "rev-vdW-DF2": 0.9, "PBEsol": 1.0}, "in_plane_intensity_km_per_mol": {"PBEsol": 3.1}}, {"assignment": "umbrella of CH₃ on Si", "at": "C160", "modes": 1, "harmonic_per_cm": {"r²SCAN+rVV10": 1251, "rev-vdW-DF2": 1223, "PBEsol": 1194}, "harmonic_with_D_per_cm": 977, "normal_intensity_km_per_mol": {"r²SCAN+rVV10": 6.8, "rev-vdW-DF2": 5.5, "PBEsol": 7.5}, "in_plane_intensity_km_per_mol": {"PBEsol": 0.4}}, {"assignment": "antisymmetric deformation of SiH₃ on Ge", "at": "Si159", "modes": 2, "harmonic_per_cm": {"r²SCAN+rVV10": 939, "rev-vdW-DF2": 907, "PBEsol": 889}, "harmonic_with_D_per_cm": 673}, {"assignment": "umbrella of SiH₃ on Ge", "at": "Si159", "modes": 1, "harmonic_per_cm": {"r²SCAN+rVV10": 857, "rev-vdW-DF2": 826, "PBEsol": 802}, "harmonic_with_D_per_cm": 632}, {"assignment": "rock of CH₃ on Si", "at": "C160", "modes": 2, "harmonic_per_cm": {"r²SCAN+rVV10": 782, "rev-vdW-DF2": 763, "PBEsol": 745}, "range_per_cm": [779, 783], "harmonic_with_D_per_cm": 610, "normal_intensity_km_per_mol": {"r²SCAN+rVV10": 0.2, "rev-vdW-DF2": 0.2, "PBEsol": 0.3}, "in_plane_intensity_km_per_mol": {"PBEsol": 360}}, {"assignment": "Si–C stretch of CH₃ on Si", "at": "C160", "modes": 1, "harmonic_per_cm": {"r²SCAN+rVV10": 690, "rev-vdW-DF2": 669, "PBEsol": 681}, "harmonic_with_D_per_cm": 643, "normal_intensity_km_per_mol": {"r²SCAN+rVV10": 3.1, "rev-vdW-DF2": 2.6, "PBEsol": 2.4}, "in_plane_intensity_km_per_mol": {"PBEsol": 7.0}, "bond_Å": {"r²SCAN+rVV10": 1.884, "rev-vdW-DF2": 1.897, "PBEsol": 1.887}, "force_constant_eV_per_Å2": 13.3}, {"assignment": "rock of SiH₃ on Ge", "at": "Si159", "modes": 2, "harmonic_per_cm": {"r²SCAN+rVV10": 509, "rev-vdW-DF2": 486, "PBEsol": 476}, "harmonic_with_D_per_cm": 381, "normal_intensity_km_per_mol": {"r²SCAN+rVV10": 0.6, "rev-vdW-DF2": 0.7, "PBEsol": 0.6}}, {"assignment": "Ge–Si stretch of SiH₃ on Ge", "at": "Si159", "share_percent": 68, "mixed_with": "motion of the slab's own bonds (31%)", "coupling_percent": 4, "modes": 1, "harmonic_per_cm": {"r²SCAN+rVV10": 356, "rev-vdW-DF2": 344, "PBEsol": 347}, "harmonic_with_D_per_cm": 345, "normal_intensity_km_per_mol": {"r²SCAN+rVV10": 0.0, "rev-vdW-DF2": 0.0, "PBEsol": 0.0}, "in_plane_intensity_km_per_mol": {"PBEsol": 0.5}, "bond_Å": {"r²SCAN+rVV10": 2.371, "rev-vdW-DF2": 2.386, "PBEsol": 2.375}, "force_constant_eV_per_Å2": 8.5}], "agreement": "rev-vdW-DF2's wavenumbers lie a mean 3.1% below r²SCAN+rVV10's, and it agrees on the order of 9 of 9 pairs of bands 20 to 200 cm⁻¹ apart. PBEsol's wavenumbers lie a mean 3.8% below r²SCAN+rVV10's, and it agrees on the order of 9 of 9 pairs of bands 20 to 200 cm⁻¹ apart.", "positions_Å": "Si11 8.36 7.69 13.77; Ge12 10.81 7.69 13.78; Si159 11.64 7.70 16.00; C160 7.67 7.69 15.52; H161 8.00 6.80 16.07; H162 8.01 8.57 16.07; H163 6.58 7.70 15.50; H164 11.08 6.56 16.76; H165 13.12 7.60 16.00; H166 11.24 8.96 16.68"}, "difference_spectrum": {"about": "r²SCAN+rVV10's harmonic spectrum of the moving groups alone, after the step less before, for a field along the normal, with Gaussian lines 20 cm⁻¹ wide at half height. These are its largest peaks above 1010 cm⁻¹ that come from the bands given, each as the km/mol of one line of the same height. A band that only shifts makes a loss beside a gain, though one of the two can be too low or too weak to be listed. Gases aren't included. Nor are any groups that were held, whose intensities can change by as much or more, as an adsorbate screens or turns them.", "peaks": [{"per_cm": 3012, "gain": 2.1, "mostly": "symmetric C–H stretch of CH₃ on Si"}, {"per_cm": 2198, "mostly": "symmetric Si–H stretch of SiH₃ on Ge"}, {"per_cm": 1251, "gain": 6.8, "mostly": "umbrella of CH₃ on Si"}]}, "notes": ["No bands were calculated before the step, where the reacting site has only bare atoms."], "run_times": ["r²SCAN+rVV10 relaxation in VASP, after a rough warm-up in PBEsol (166 atoms): 1,000 s on 32 vCPUs (AMD EPYC).", "r²SCAN+rVV10 force constants and dipole derivatives by finite differences in VASP, after a rough warm-up in PBEsol, 3 runs (166 atoms): 7,512 to 10,510 s each on 32 vCPUs (AMD EPYC).", "r²SCAN+rVV10 forces in two fields along the normal in VASP, after a rough warm-up in PBEsol (166 atoms): 1,169 s on 32 vCPUs (AMD EPYC).", "rev-vdW-DF2 relaxation in VASP, after a rough warm-up in PBEsol (166 atoms): 1,790 s on 16 vCPUs (AMD EPYC).", "rev-vdW-DF2 force constants and dipole derivatives by finite differences in VASP, after a rough warm-up in PBEsol, 2 runs (166 atoms): 12,049 to 12,355 s each on 16 vCPUs (AMD EPYC).", "rev-vdW-DF2 forces in two fields along the normal in VASP, after a rough warm-up in PBEsol (166 atoms): 986 s on 16 vCPUs (AMD EPYC).", "PBEsol relaxation in VASP, after a rough warm-up in PBEsol (166 atoms): 799 s on 16 vCPUs (AMD EPYC).", "PBEsol force constants and dipole derivatives by finite differences in VASP, after a rough warm-up in PBEsol, 2 runs (166 atoms): 4,314 to 6,057 s each on 16 vCPUs (AMD EPYC).", "PBEsol Born charges by perturbation theory in VASP, after a rough warm-up in PBEsol (166 atoms): 3,616 s on 16 vCPUs (AMD EPYC).", "PBEsol forces in two fields along the normal in VASP, after a rough warm-up in PBEsol (166 atoms): 956 s on 16 vCPUs (AMD EPYC)."]}